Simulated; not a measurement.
{"formula": "Pt8Al21", "space_group": "I4_1/a", "property": "relaxed structure and formation energy", "method": {"name": "r²SCAN", "program": "dft", "known_error": "On alloys and other crystals with few anions or none in our tests, it missed measured formation enthalpies by 0.05 eV per atom and volumes by 1.5% on average."}, "notes": ["A learned potential took the relaxation's first steps, and DFT finished it. No distortion of lower symmetry was looked for, except any that an order of spins or orbitals brings, so the crystal may be unstable against one.", "The values with spin–orbit coupling rest on a further run, with no atom moved. All the others leave it out.", "The hull is built from a list of measured and predicted phases of these elements, in the same method. Most of those were relaxed by a learned potential and then loosely by DFT, which in a few left the potential's cell as it was.", "In our tests the cohesive energies of 22 transition metals missed by 0.4 eV per atom on average, and a compound carries its elements' errors in proportion.", "The states at the Fermi level are averaged over about 0.1 eV.", "A label such as Pt1 counts that element's sites, in the structure's order.", "The formation energy is relative to fcc Pt and fcc Al.", "Our list of phases has no other structure of this formula, so none was compared."], "values": {"formation_energy_eV_per_atom": -0.809, "energy_above_hull_meV_per_atom": 0, "cohesive_energy_eV_per_atom": 4.98, "band_gap_eV": 0.0, "states_at_fermi_level_per_eV_per_atom": 0.21, "unenhanced_sommerfeld_coefficient_mJ_per_K2_per_mol_of_atoms": 0.49, "density_g_per_cm3": 7.87, "volume_Å3_per_atom": 15.48, "magnetic_order": "none", "formation_energy_with_spin_orbit_eV_per_atom": -0.805, "band_gap_with_spin_orbit_eV": 0.0, "states_at_fermi_level_with_spin_orbit_per_eV_per_atom": 0.2, "dimensions_of_bonding": 3, "is_polar": false, "nearest_neighbours_Å": {"Pt–Al": 2.54}, "neighbours": {"Pt1": "10 Al at 2.56 to 2.74 Å", "Pt2": "10 Al (9 at 2.54 to 2.67 and 1 at 3.10 Å)", "Al1": "4 Pt at 2.66 Å and 8 Al (4 at 2.84 and 4 at 2.86 Å)", "Al2 and Al5": "4 Pt at 2.56 to 2.68 Å and 8 Al at 2.69 to 3.23 Å", "Al3": "3 Pt (1 at 2.58, 1 at 2.62 and 1 at 2.73 Å) and 8 Al at 2.65 to 2.90 Å", "Al4": "4 Pt (3 at 2.54 to 2.70 and 1 at 3.10 Å) and 10 Al at 2.65 to 3.29 Å", "Al6": "4 Pt at 2.57 to 2.74 Å and 8 Al at 2.77 to 3.29 Å"}, "shortest_distances_of_other_pairs_Å": {"Pt–Pt": 3.91}, "lowest_mixture_of_other_formulas": [{"formula": "PtAl2", "space_group": "Fm-3m", "share_of_atoms": 0.828, "formation_energy_eV_per_atom": -0.966, "structure_is_from": "the Materials Project"}, {"formula": "Al", "share_of_atoms": 0.172}], "energy_above_that_mixture_meV_per_atom": -10}, "measured": ["Measured: formation enthalpy -2088 kJ/mol (quoted from the de Boer and Pretorius compilations)."], "structure": {"origin_choice": 2, "cell": {"a": 12.962, "c": 10.685}, "sites": [["Pt", "16f", 0.093, 0.119, 0.9703], ["Pt", "16f", 0.0984, 0.4648, 0.6672], ["Al", "4a", 0, 0.25, 0.125], ["Al", "16f", 0.0095, 0.4682, 0.1458], ["Al", "16f", 0.0532, 0.1599, 0.7241], ["Al", "16f", 0.0683, 0.1579, 0.3537], ["Al", "16f", 0.0884, 0.4981, 0.427], ["Al", "16f", 0.2093, 0.0306, 0.1501]], "relaxed_in": "r²SCAN", "before_relaxation": {"source": "a calculated one from the Materials Project", "space_group": "I4_1/a", "origin_choice": 2, "cell": {"a": 12.948, "c": 10.682}, "sites": [["Pt", "16f", 0.093, 0.119, 0.9703], ["Pt", "16f", 0.0982, 0.4646, 0.6675], ["Al", "4a", 0, 0.25, 0.125], ["Al", "16f", 0.0093, 0.4681, 0.1458], ["Al", "16f", 0.0535, 0.16, 0.7242], ["Al", "16f", 0.0683, 0.1579, 0.3543], ["Al", "16f", 0.0883, 0.4982, 0.4273], ["Al", "16f", 0.2094, 0.0305, 0.1496]]}}, "notes_on_the_results": {"notes": ["The relaxed crystal is itself among the listed phases, one from the Materials Project, and the Materials Project or the COD lists a sample in its space group.", "No moments survive from a start with parallel spins."]}, "run_times": {"relaxation_and_ground_state": ["The learned potential PET-MAD, first guess at the structure, which DFT may not use (58 atoms): 10 s on 4 vCPUs (AMD EPYC).", "r²SCAN single point, 4 runs (58 atoms): from 16 s (45 k-points, light settings) to 42 s (3×3×3 k-mesh, spin-polarised) on 16 vCPUs (Intel Xeon), summing to 2.2 min.", "r²SCAN relaxation (58 atoms, 45 k-points, 5 steps): 4.7 min on 16 vCPUs (Intel Xeon).", "r²SCAN single point with band energies (58 atoms, 45 k-points, bands at 42 k-points): 52 s on 16 vCPUs (Intel Xeon).", "r²SCAN single point with density of states (58 atoms, 3×3×3 k-mesh, 6×6×6 k-mesh for the density of states): 45 s on 16 vCPUs (Intel Xeon).", "r²SCAN+SOC single point with density of states (58 atoms, 3×3×3 k-mesh, 6×6×6 k-mesh for the density of states): 20 min on 16 vCPUs (AMD EPYC).", "Together these used 7.5 vCPU-hours."]}}